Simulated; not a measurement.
{"formula": "Bi2MgFeO6", "space_group": "R3", "property": "orbital make-up of the electronic states", "method": {"name": "r²SCAN+U (U = 2.5 eV on Fe), with Löwdin's projections of the states", "program": "our DFT code", "known_error": "In our tests on eleven compounds of Cr to Ni, VASP's U, which acts on other orbitals than our DFT code's, gave the d states 1 to 9 points more of the valence edge, in one made the lowest empty state another band's, and moved the d states' centre up by up to 0.4 eV and the anion's p down by up to 0.6 in the five where those were compared, while another choice of orbitals often changes a share by 10 to 60% of itself."}, "notes": ["Our DFT code projects the states on free atoms' orbitals, made orthogonal by Löwdin's method, and our own script averages over energy, so counts and shares are approximate.", "A shell's centre is the mean energy of the middle 80% of its filled states, over all its element's atoms, and its marks are the means around their 10% and 90% points. Its count includes its share of the bonds, so a formally empty shell has one too.", "What a shell has below the lowest energy that is counted, as in the 2s bands of N, O and F, is left out, so its count can be short.", "Energies are from the valence-band top, and states are counted down to −12 eV, or −17 for Bi 6s. A shell may have gaps between its marks, so its centre is a mean and needn't be a level. Weight in a distant band can pull a mark far out, and the centre too.", "The U lowers the filled states of the shell that it acts on and raises the empty ones, so these figures depend on its size.", "The shares of the highest filled and the lowest empty state are means over any states that are degenerate with them. Those within 0.3 eV can differ, since a flatter band nearby can outweigh that state.", "The rest of the states lies in shells that aren't named, such as most elements' outer s, or in no orbital, as between the atoms. Most metals' empty p shells aren't projected on, so their neighbours' counts and shares take in part of that weight.", "These states are calculated without spin–orbit coupling, which would split Bi 6p.", "The remaining notes are on the crystal's structure and ground state.", "In our tests on oxides, the gap in r²SCAN with a U missed measured ones by 0.5 eV on average, and was about as often too wide as too narrow.", "r²SCAN+U can choose the wrong magnetic order, or give one to a crystal that really has none."], "caution": "The crystal's structure or ground state is in some doubt; see the notes after the results.", "structure": {"cell": {"a": 5.549, "c": 14.145}, "sites": [["Bi", "3a", 0, 0, 0], ["Bi", "3a", 0, 0, 0.4945], ["Mg", "3a", 0, 0, 0.2155], ["Fe", "3a", 0, 0, 0.7161], ["O", "9b", 0.0727, 0.3605, 0.282], ["O", "9b", 0.0937, 0.7436, 0.7798]], "relaxed_in": "r²SCAN+U (U = 2.5 eV on Fe)", "starting_structure": "a calculated one, made by putting other elements into a structure from the Materials Project or the Crystallography Open Database and relaxing it with the learned potential PET-OMat"}, "values": {"filled_shells": {"Bi 6s": {"electrons_per_atom": 1.7, "centre_eV": -8.59, "lower_mark_eV": -10.2, "upper_mark_eV": -0.8}, "Bi 6p": {"electrons_per_atom": 1.3, "centre_eV": -4.02, "lower_mark_eV": -5.6, "upper_mark_eV": -2.1}, "Fe 3d": {"electrons_per_atom": 5.6, "centre_eV": -5.82, "lower_mark_eV": -6.8, "upper_mark_eV": -1.9}, "O 2p": {"electrons_per_atom": 5.1, "centre_eV": -2.86, "lower_mark_eV": -5.5, "upper_mark_eV": -0.9}}, "shares_within_0.3_eV_of_the_valence_band_top_percent": {"O 2p": 76, "Bi 6s": 16, "Fe 3d": 4, "Bi 6p": 3, "the rest": 2}, "shares_within_0.3_eV_of_the_conduction_band_bottom_percent": {"O 2p": 70, "Bi 6s": 19, "Fe 3d": 5, "Bi 6p": 3, "the rest": 3}, "shares_of_the_highest_filled_state_percent": {"O 2p": 74, "Bi 6s": 19, "Fe 3d": 3, "Bi 6p": 2, "the rest": 2}, "shares_of_the_lowest_empty_state_percent": {"O 2p": 70, "Bi 6s": 18, "Fe 3d": 5, "Bi 6p": 3, "the rest": 4}}, "ground_state": {"method": "r²SCAN+U", "program": "our DFT code", "energy_above_hull_meV_per_atom": 78, "magnetic_order": "antiferromagnetic", "kind_of_order_is_decided_in_this_method": false}, "notes_on_the_results": {"notes": ["The remaining notes are on the crystal's structure and ground state.", "The magnetic order is undecided, since the states that were compared may fill their orbitals differently.", "In its magnetic order, a distortion shifts atoms by up to 0.02 Å, which is averaged out in the structure that is given.", "The electrons with a U may settle in several states, and this is the lowest that a search found in this cell.", "The ground state's band edges weren't searched for again with spin–orbit coupling, so its gap with that may be too wide."]}, "run_times": {"this_property": ["Our DFT code, r²SCAN+U single point with density of states (40 atoms, 72 k-points, 360-point k-mesh for the density of states, spin-polarised): 14 min on 16 vCPUs (AMD EPYC)."]}}